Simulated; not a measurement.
{"formula": "Na2Ce2Br7", "space_group": "Imm2", "property": "band gap", "method": {"name": "HSE06, without phonons or spin–orbit coupling", "program": "dft", "known_error": "We have no test on such magnets, and in our tests on 44 magnetic insulators of 3d metals HSE06 missed the measured gap by 0.7 eV on average."}, "notes": ["The least direct gap is taken within one spin.", "HSE06's band edges were sought on its k-mesh, at points where the ground state's bands lie at or near their edges, and where its own levels pointed to a narrower gap. So a place that symmetry doesn't fix is usually taken from those bands, and is only rough.", "Coordinates of k are in the reciprocal axes of the conventional cell.", "The remaining notes are on the crystal's structure and ground state.", "r²SCAN+U can choose the wrong magnetic order, or give one to a crystal that really has none."], "caution": "The crystal's structure or ground state is in some doubt; see the notes after the results.", "values": {"band_gap_eV": 0.83, "gap_type": "between opposite spins", "valence_top_at": "zone-boundary point k = (0.5, 0.5, 0)", "conduction_bottom_at": "near k = (0, 0, 0.5)", "least_direct_gap_eV": 1.19, "least_direct_gap_at": "near k = (0.33, 1, 0.17)", "sizes_of_the_largest_moments_within_atomic_spheres_μB": {"Ce": 1.19}}, "structure": {"cell": {"a": 4.333, "b": 15.957, "c": 9.371}, "sites": [["Na", "4d", 0, 0.2345, 0], ["Ce", "2a", 0, 0, 0.2634], ["Ce", "2b", 0, 0.5, 0.1969], ["Br", "2a", 0, 0, 0.927], ["Br", "4d", 0, 0.1077, 0.529], ["Br", "4d", 0, 0.3169, 0.3052], ["Br", "4d", 0, 0.3747, 0.6994]], "relaxed_in": "r²SCAN+U (U = 1 eV on Ce)", "starting_structure": "a calculated one from the Alexandria database"}, "ground_state": {"method": "r²SCAN+U", "program": "dft", "energy_above_hull_meV_per_atom": 43, "band_gap_eV": 0.25, "magnetic_order": "ferromagnetic", "kind_of_order_is_decided_in_this_method": false}, "notes_on_the_results": {"notes": ["The valence top is in the majority spin, and the conduction bottom in the other.", "The remaining notes are on the crystal's structure and ground state.", "The magnetic order is undecided, since the lowest states are too close to rank with confidence.", "The magnetic order is in doubt, since the runs that ranked the orders may have filled the orbitals differently.", "An order of the f orbitals shifts atoms by up to 0.03 Å, which is averaged out in the structure that is given."]}, "run_times": {"this_property": ["HSE06 single point with band energies, 3 runs (11 atoms, 24 k-points, spin-polarised): from 12 min to 39 min (both of those: bands at 7 k-points) on 16 vCPUs (Intel Xeon), summing to 66 min.", "PBEsol+U single point, 2 runs (11 atoms, 10 k-points, spin-polarised): 36 s to 3.2 min each on 4 vCPUs (Intel Xeon).", "PBEsol+U search for the lowest filling of the orbitals (11 atoms, 10 k-points, spin-polarised, light settings): 1.8 min on 4 vCPUs (Intel Xeon).", "Together these used 18 vCPU-hours."]}}